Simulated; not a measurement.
{"material": "amorphous SiO₂/largely crystalline HfO₂ with an oxide layer of 50% Ge and 50% Pm", "family": "dipole layers between amorphous silica and largely crystalline hafnia", "design": {"dopant": "Pm", "codopant": "Ge", "share": 50}, "added_cations_1e14_per_cm2": {"Ge": 3.63, "Pm": 3.63}, "method": "Learned potentials made this structure. NEP89 quenched the two films, and PET-MAD relaxed them, and then, with every mass set to 25 u, melted the middle of the stack at 5000 K, held it at 3200 K for 4.5 ps, cooled it to 1400 K in 9 ps and then to 100 K, and relaxed it. r²SCAN in our DFT code at 500 eV (PAW, Γ point, dipole correction) then relaxed it for up to 12 steps, towards 0.12 eV/Å. Atoms tagged 0 stayed where the potentials put them, and those tagged 2 moved as one body. The undoped stacks' and crystalline oxides' values were calculated beforehand in our DFT code, with the same PAW files. A threshold shift is the vacuum step of a blank, which is the same stack with a layer of HfO₂, less this stack's. The learned potential is poor for open 4f shells, so it melted La in place of Pm, and only the DFT relaxation tells the two apart. There Pm is trivalent, with its 4f electrons held in the core, so their levels are left out of the gap.", "check_against_measurements": "This method missed its check: for six elements, differences between mean shifts were 0.32 V off, where 0.25 was allowed and predicting no change gives 0.44. That supports a large change's direction, and not its size. The other quantities are unchecked. No measured shift was compared for Ge. No measured shift was compared for Pm.", "limits": "There is no silicon channel, gate metal or fixed charge, and the layer was put at the interface by hand. The potentials have no explicit long-range electrostatics. PET-MAD's energies favour large dipoles more than r²SCAN's do, so it probably exaggerates differences between layers. The slab's free faces can set its gap. The melt's height is fixed by an assumed volume for each oxide, which the added thickness mostly repeats.", "note": "This is one small glass. Its step scatters from glass to glass by 0.6 to 1.2 V, depending on the layer, so only the mean of many is a prediction. A state's shares are as our DFT code divides it among the atoms, and another division would give other shares.", "caution": "Some of these results are doubtful; see the notes after them.", "zero_of_the_shifts": "The blank only adds HfO₂ to HfO₂, which should shift nothing, yet its vacuum step lies 0.26 ± 0.05 V from that of the stack with no layer, for an unknown cause. So the zero of these shifts is unsure by about that much, and those from the blank were mostly more negative than the measured ones. This layer's mean shift is negative from the blank and positive from the stack with no layer, so the calculation doesn't show which way it moves a threshold.", "threshold_shift_of_all_cells_V": {"mean": -0.233, "standard_error": 0.072, "cells": 126, "mean_from_the_stack_with_no_layer": 0.036}, "r2SCAN": {"vacuum_step_hafnia_less_silica_eV": -0.33, "slab_gap_eV": 3.621, "highest_filled_state_shares": {"Si": 0.0, "O": 0.96, "Hf": 0.04, "Ge": 0.0, "Pm": 0.0}, "lowest_empty_state_shares": {"Si": 0.04, "O": 0.58, "Hf": 0.13, "Ge": 0.15, "Pm": 0.09}, "threshold_shift_V": -1.196, "largest_force_left_eV_per_angstrom": 0.051, "dopants": {"Ge": {"effective_coordination_number": 4.21, "oxygen_bond_angstrom": 1.777, "share_of_its_oxygens_on_Si": 0.44, "share_of_its_oxygens_on_Hf": 0.31}, "Pm": {"effective_coordination_number": 5.24, "oxygen_bond_angstrom": 2.354, "share_of_its_oxygens_on_Si": 0.36, "share_of_its_oxygens_on_Hf": 0.59}}, "Si_O_Si_bridges": 41, "oxygens_on_one_Si": 14, "O_O_bonds": 0}, "structure_from_the_learned_potentials": {"cell_angstrom": [10.5, 10.5, 29.0], "elements": "Si Si O O Si O Si O Si Si O O O O O O Si O O Si O O Si O O O O O Si O O O O Si O O Si Si O O Si O Si Si O O Si Si O O O O O O Si O O O O O O O Si O O Si O Si Si O O Si O O O Hf Hf O Hf Hf O Hf Hf O O O O O O Hf O O O O O O O O O Hf Hf O O O Hf Hf O O O Hf O O O O Hf O Hf O O Hf Hf O Hf Hf Hf Hf O O O O O Hf O Hf O O O O O Hf O O O Hf Ge O Pm O O O Pm O Ge Pm O Ge O O O Pm Ge O O O O O", "tags": "1010111100011110001000011011000000011001111000111010100111000110000100011122122211121221221112212221211211121222212111221211212111222211212111221111111111111111111111", "positions_angstrom": [[0.526, 10.028, 11.285], [3.743, 7.962, 6.045], [3.472, 0.569, 13.407], [6.683, 7.696, 7.94], [10.447, 6.297, 11.743], [1.282, 7.942, 9.252], [6.499, 6.79, 14.557], [2.733, 5.651, 9.148], [7.82, 4.75, 7.098], [2.595, 2.684, 7.374], [5.491, 1.182, 6.211], [10.391, 10.244, 12.757], [3.966, 7.691, 11.941], [5.394, 5.677, 14.935], [6.37, 9.797, 10.07], [7.615, 5.301, 8.616], [2.109, 6.927, 8.354], [10.08, 1.79, 8.21], [6.1, 6.82, 10.397], [6.416, 6.373, 8.824], [4.412, 10.348, 8.173], [3.906, 3.559, 7.693], [4.159, 0.345, 6.637], [7.959, 9.961, 15.026], [6.423, 7.332, 12.964], [9.396, 4.462, 6.934], [4.526, 2.762, 12.537], [4.386, 0.857, 10.691], [6.806, 7.455, 6.328], [1.114, 6.364, 7.222], [6.284, 1.548, 8.708], [2.072, 2.208, 8.81], [2.573, 7.153, 5.193], [4.028, 4.717, 8.814], [5.128, 5.672, 8.161], [2.193, 1.986, 11.679], [10.18, 7.915, 9.402], [6.64, 1.864, 7.142], [7.368, 5.939, 6.072], [6.49, 2.059, 15.024], [3.682, 0.464, 15.032], [10.43, 4.82, 12.318], [2.393, 8.12, 12.246], [9.496, 8.738, 6.4], [3.752, 9.564, 5.745], [1.523, 3.654, 6.701], [3.658, 1.42, 12.021], [0.602, 2.052, 9.444], [4.447, 3.979, 10.173], [0.493, 5.216, 5.005], [8.027, 6.328, 15.009], [6.892, 3.44, 6.865], [0.406, 0.71, 10.272], [9.544, 8.254, 7.961], [1.056, 6.641, 5.63], [6.116, 7.949, 15.598], [9.764, 6.572, 10.255], [9.872, 9.038, 10.558], [3.296, 7.754, 7.609], [2.926, 1.389, 6.484], [8.011, 1.134, 6.745], [1.443, 6.91, 11.73], [4.132, 4.115, 11.729], [10.473, 7.84, 5.448], [5.292, 7.533, 5.712], [9.605, 1.288, 6.716], [10.063, 10.273, 6.335], [5.358, 0.372, 9.432], [0.107, 3.94, 5.997], [7.954, 8.522, 5.858], [10.096, 2.412, 5.608], [5.315, 6.806, 11.835], [0.156, 5.392, 15.286], [8.911, 10.014, 18.87], [1.944, 4.031, 22.178], [8.663, 0.53, 23.56], [10.463, 0.564, 19.744], [4.662, 7.536, 21.985], [3.417, 0.532, 23.57], [6.078, 2.282, 22.459], [3.912, 0.239, 18.006], [0.622, 9.844, 14.614], [9.766, 3.788, 19.906], [9.914, 4.035, 21.974], [3.715, 3.2, 18.911], [9.913, 0.533, 21.978], [4.713, 2.286, 23.936], [9.414, 6.725, 17.642], [4.662, 0.536, 21.982], [0.83, 5.782, 22.46], [2.98, 7.764, 16.355], [10.414, 1.044, 15.456], [6.136, 2.219, 20.274], [9.912, 7.534, 21.975], [1.943, 7.534, 22.18], [6.229, 3.749, 17.506], [9.961, 2.285, 23.934], [7.521, 9.283, 23.984], [7.52, 5.778, 23.989], [6.088, 7.517, 19.65], [6.078, 9.282, 22.462], [0.757, 2.396, 20.292], [4.412, 7.97, 18.466], [2.27, 2.283, 23.995], [10.036, 7.596, 19.765], [2.73, 9.135, 17.761], [0.297, 5.741, 20.141], [2.271, 9.283, 23.994], [0.522, 9.271, 20.431], [3.415, 7.533, 23.572], [7.192, 0.532, 22.168], [4.663, 4.04, 21.984], [1.942, 0.533, 22.182], [6.244, 9.474, 20.244], [0.83, 2.282, 22.463], [7.915, 4.503, 19.382], [8.188, 5.118, 17.565], [3.565, 5.205, 16.81], [9.962, 9.279, 23.934], [8.666, 7.529, 23.561], [5.472, 3.866, 19.476], [7.519, 2.28, 23.983], [7.248, 0.634, 19.603], [4.697, 6.839, 16.713], [0.829, 9.282, 22.463], [0.017, 2.988, 15.57], [7.193, 4.032, 22.169], [1.354, 0.51, 18.28], [10.097, 8.266, 15.367], [10.113, 4.172, 17.96], [7.189, 7.53, 22.176], [3.415, 4.032, 23.571], [9.961, 5.78, 23.931], [8.666, 4.03, 23.559], [8.822, 1.909, 19.809], [3.742, 1.922, 15.789], [4.712, 5.783, 23.946], [1.197, 7.953, 18.424], [2.269, 5.783, 23.991], [2.84, 1.846, 17.776], [6.54, 6.54, 17.787], [5.665, 5.697, 20.324], [4.714, 9.285, 23.94], [6.075, 5.78, 22.467], [1.143, 3.468, 12.074], [2.644, 4.524, 12.214], [8.128, 8.716, 16.948], [5.081, 5.287, 12.292], [1.675, 3.238, 16.579], [2.026, 9.43, 11.329], [7.657, 9.306, 11.758], [1.952, 8.522, 13.723], [6.569, 0.351, 14.522], [1.306, 5.803, 17.52], [2.372, 10.257, 15.728], [7.024, 2.431, 16.635], [6.527, 0.327, 12.8], [1.041, 3.078, 13.845], [9.567, 7.138, 12.884], [3.445, 4.016, 14.898], [9.744, 6.69, 14.6], [0.322, 3.271, 10.465], [8.481, 3.399, 16.232], [5.081, 10.214, 15.243], [8.067, 7.621, 19.612], [6.983, 0.997, 17.632]]}, "structure_after_r2SCAN": {"cell_angstrom": [10.5, 10.5, 29.0], "elements": "Si Si O O Si O Si O Si Si O O O O O O Si O O Si O O Si O O O O O Si O O O O Si O O Si Si O O Si O Si Si O O Si Si O O O O O O Si O O O O O O O Si O O Si O Si Si O O Si O O O Hf Hf O Hf Hf O Hf Hf O O O O O O Hf O O O O O O O O O Hf Hf O O O Hf Hf O O O Hf O O O O Hf O Hf O O Hf Hf O Hf Hf Hf Hf O O O O O Hf O Hf O O O O O Hf O O O Hf Ge O Pm O O O Pm O Ge Pm O Ge O O O Pm Ge O O O O O", "tags": "1010111100011110001000011011000000011001111000111010100111000110000100011122122211121221221112212221211211121222212111221211212111222211212111221111111111111111111111", "positions_angstrom": [[0.621, 9.959, 11.253], [3.743, 7.962, 6.045], [3.581, 0.446, 13.286], [6.683, 7.696, 7.94], [10.555, 6.232, 11.683], [1.291, 7.972, 9.22], [6.68, 6.64, 14.465], [2.728, 5.646, 9.138], [7.82, 4.75, 7.098], [2.595, 2.684, 7.374], [5.491, 1.182, 6.211], [10.541, 10.313, 12.709], [4.045, 7.634, 11.994], [5.58, 5.522, 14.815], [6.446, 9.721, 9.942], [7.615, 5.301, 8.616], [2.109, 6.927, 8.354], [10.08, 1.79, 8.21], [6.146, 6.832, 10.388], [6.416, 6.373, 8.824], [4.412, 10.348, 8.173], [3.906, 3.559, 7.693], [4.159, 0.345, 6.637], [8.111, 9.762, 14.901], [6.569, 7.224, 12.882], [9.396, 4.462, 6.934], [4.585, 2.692, 12.505], [4.473, 0.796, 10.65], [6.806, 7.455, 6.328], [1.114, 6.364, 7.222], [6.284, 1.548, 8.708], [2.072, 2.208, 8.81], [2.573, 7.153, 5.193], [4.028, 4.717, 8.814], [5.128, 5.672, 8.161], [2.269, 1.916, 11.612], [10.197, 7.901, 9.397], [6.64, 1.864, 7.142], [7.368, 5.939, 6.072], [6.607, 1.868, 14.783], [3.811, 0.354, 14.902], [10.522, 4.754, 12.241], [2.451, 8.024, 12.242], [9.496, 8.738, 6.4], [3.752, 9.564, 5.745], [1.523, 3.654, 6.701], [3.737, 1.354, 11.96], [0.626, 1.924, 9.44], [4.415, 3.944, 10.156], [0.493, 5.216, 5.005], [8.218, 6.208, 14.906], [6.892, 3.44, 6.865], [0.611, 0.461, 10.046], [9.544, 8.254, 7.961], [1.056, 6.641, 5.63], [6.298, 7.823, 15.476], [9.838, 6.519, 10.204], [9.883, 8.974, 10.608], [3.296, 7.754, 7.609], [2.926, 1.389, 6.484], [8.011, 1.134, 6.745], [1.568, 6.801, 11.631], [4.168, 4.049, 11.728], [10.473, 7.84, 5.448], [5.292, 7.533, 5.712], [9.605, 1.288, 6.716], [10.063, 10.273, 6.335], [5.417, 0.321, 9.4], [0.107, 3.94, 5.997], [7.954, 8.522, 5.858], [10.096, 2.412, 5.608], [5.376, 6.742, 11.836], [0.408, 5.315, 15.167], [9.001, 9.823, 18.507], [2.106, 3.744, 21.874], [8.825, 0.243, 23.256], [10.539, 0.275, 19.471], [4.824, 7.249, 21.68], [3.579, 0.245, 23.265], [6.24, 1.994, 22.155], [4.059, 0.062, 17.862], [0.656, 9.811, 14.574], [9.9, 3.489, 19.622], [10.076, 3.747, 21.67], [3.663, 3.013, 18.722], [10.075, 0.246, 21.673], [4.875, 1.998, 23.632], [9.588, 6.46, 17.444], [4.824, 0.249, 21.678], [0.992, 5.495, 22.155], [3.363, 7.916, 16.073], [10.409, 0.958, 15.488], [6.217, 1.962, 19.994], [10.073, 7.246, 21.67], [2.105, 7.247, 21.875], [6.232, 3.592, 17.386], [10.123, 1.998, 23.63], [7.683, 8.996, 23.679], [7.682, 5.491, 23.684], [6.256, 7.27, 19.441], [6.239, 8.995, 22.157], [0.902, 2.092, 19.972], [4.509, 7.666, 18.354], [2.432, 1.995, 23.691], [10.205, 7.294, 19.472], [2.919, 8.906, 17.676], [0.486, 5.417, 19.819], [2.433, 8.996, 23.69], [0.644, 8.988, 20.124], [3.577, 7.245, 23.267], [7.354, 0.245, 21.864], [4.825, 3.752, 21.68], [2.104, 0.245, 21.877], [6.387, 9.233, 19.951], [0.992, 1.995, 22.159], [8.125, 4.33, 19.185], [8.232, 4.959, 17.385], [3.502, 5.187, 16.514], [10.124, 8.991, 23.63], [8.828, 7.242, 23.256], [5.404, 3.6, 19.346], [7.681, 1.993, 23.678], [7.336, 0.416, 19.295], [4.806, 6.697, 16.512], [0.991, 8.994, 22.158], [-0.0, 2.876, 15.571], [7.355, 3.745, 21.865], [1.479, 0.176, 18.063], [10.205, 8.175, 15.342], [10.209, 3.815, 17.624], [7.351, 7.243, 21.872], [3.577, 3.745, 23.266], [10.123, 5.492, 23.627], [8.828, 3.742, 23.254], [8.919, 1.659, 19.597], [3.925, 1.818, 15.653], [4.874, 5.496, 23.642], [1.404, 7.599, 18.171], [2.431, 5.496, 23.686], [2.889, 1.588, 17.58], [6.7, 6.403, 17.564], [5.835, 5.431, 20.051], [4.876, 8.998, 23.636], [6.237, 5.493, 22.163], [1.166, 3.342, 12.075], [2.688, 4.414, 12.278], [8.269, 8.432, 16.767], [5.136, 5.22, 12.229], [1.797, 3.062, 16.416], [2.102, 9.319, 11.311], [7.663, 9.095, 11.61], [1.922, 8.393, 13.693], [6.702, 0.129, 14.41], [1.382, 5.458, 17.402], [2.423, 10.293, 15.569], [6.993, 2.326, 16.404], [6.636, 0.08, 12.686], [1.055, 2.928, 13.81], [9.726, 7.091, 12.834], [3.303, 3.81, 14.779], [9.946, 6.608, 14.54], [0.231, 3.005, 10.561], [8.433, 3.332, 15.999], [5.178, 10.052, 15.106], [8.246, 7.44, 19.339], [7.051, 0.884, 17.38]]}, "notes_on_the_results": {"known_limit": "Where our DFT code holds a lanthanide's 4f shell in the core, it uses pslibrary's PAW files with an added f projector. That projector was set by agreement with VASP, so a repeat in VASP isn't wholly independent. "}, "run_times": ["melt and quench of 2 cells with the learned potential PET-MAD, 64 runs (166 atoms): 2,229 to 7,440 s each on 4 vCPUs (AMD EPYC, Intel Xeon).", "r²SCAN relaxation in our DFT code, 127 runs (166 atoms): 146 to 2,264 s each on 16 vCPUs (AMD EPYC, Intel Xeon).", "HSE06 single point in our DFT code, 4 runs (166 atoms): 524 to 1,050 s each on 16 vCPUs (AMD EPYC, Intel Xeon)."]}